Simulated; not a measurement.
{"formula": "NaGa2PaI8", "space_group": "P2/m", "property": "electric field gradients and quadrupole couplings", "method": {"name": "r²SCAN+rVV10", "program": "dft", "known_error": "In our tests on 74 crystals, 83 quadrupole couplings of various elements lay typically 10% from the measured ones, and within 25% four times in five, though small ones can be far off."}, "notes": ["The gradients are for atoms at rest. Vzz is the tensor's principal value of largest size. A coupling is the size of eQVzz/h, for the isotope's tabulated quadrupole moment Q (Stone, IAEA, INDC(NDS)-0833, 2021). A site's number counts its element's sites in the structure's order.", "Spin–orbit coupling is left out, which can move the gradients at and beside Pa and I. In our tests it moved some heavy elements' by next to nothing, and Bi's in Bi₂Se₃ by over half.", "The remaining notes are on the crystal's structure and ground state.", "Few compounds of Pa have been made, so a missing competing phase is likelier than usual.", "Where empty 5f levels set the gap, that in r²SCAN+rVV10 can be far narrower than a hybrid functional's, and we haven't tested it against measurement.", "With spin–orbit coupling a gap in r²SCAN+rVV10 is usually too narrow, so it needn't be nearer the real one than the gap without."], "structure": {"cell": {"a": 7.093, "b": 8.954, "c": 7.665, "beta": 90.55}, "sites": [["Na", "1a", 0, 0, 0], ["Ga", "2l", 0.5, 0.2293, 0.5], ["Pa", "1b", 0, 0.5, 0], ["I", "2m", 0.2542, 0, 0.342], ["I", "2n", 0.221, 0.5, 0.3231], ["I", "4o", 0.2504, 0.2664, 0.8534]], "relaxed_in": "r²SCAN+rVV10", "starting_structure": "a calculated one from the Alexandria database"}, "values": {"sites": {"Na": {"Vzz_1e21_V_per_m2": -0.23, "asymmetry": 0.73, "isotope": "23Na", "quadrupole_coupling_size_MHz": 0.572, "highest_NQR_line_MHz": 0.31}, "Ga": {"Vzz_1e21_V_per_m2": 4.77, "asymmetry": 0.25, "isotope": "69Ga", "quadrupole_coupling_size_MHz": 19.7, "highest_NQR_line_MHz": 9.97}, "Pa": {"Vzz_1e21_V_per_m2": null}, "I1": {"Vzz_1e21_V_per_m2": -21.7, "asymmetry": 0.48, "Vzz_axis": "at 87° to its shortest bond (to Ga)", "isotope": "127I", "quadrupole_coupling_size_MHz": 362, "highest_NQR_line_MHz": 104}, "I2": {"Vzz_1e21_V_per_m2": 13.8, "asymmetry": 0.57, "Vzz_axis": "towards a neighbouring Pa", "isotope": "127I", "quadrupole_coupling_size_MHz": 230, "highest_NQR_line_MHz": 65.4}, "I3": {"Vzz_1e21_V_per_m2": 16.8, "asymmetry": 0.75, "Vzz_axis": "at 18° to its shortest bond (to Pa)", "isotope": "127I", "quadrupole_coupling_size_MHz": 280, "highest_NQR_line_MHz": 77.2}}}, "ground_state": {"method": "r²SCAN+rVV10", "program": "dft", "energy_above_hull_meV_per_atom": 86, "magnetic_order": "none"}, "notes_on_the_results": {"notes": ["In 10²¹ V/m², Vzz comes out as −8.85 (asymmetry 0.07) at Pa. That isn't given as a value, since the f shell may be partly filled, and this calculation can't be relied on for which of its orbitals are filled.", "By Löwdin's projections, I1's p orbital along the axis of Vzz holds 1.91 electrons, and the two across it 1.71 each on average; I2's p orbital along the axis of Vzz holds 1.58 electrons, and the two across it 1.74 each on average; I3's p orbital along the axis of Vzz holds 1.60 electrons, and the two across it 1.78 each on average. These counts move charge from anions to cations, so they compare only between sites with like neighbours, and to about 0.03 electron. In our tests such counts followed large changes of a gradient, but not always those of about 10%."]}, "run_times": {"this_property": ["r²SCAN+rVV10 single point with electric field gradients (12 atoms, 90 k-points): 26 s on 16 vCPUs (Intel Xeon).", "r²SCAN+rVV10 single point (12 atoms, 90 k-points): 34 s on 16 vCPUs (Intel Xeon).", "Together these used 16 vCPU-minutes."]}}